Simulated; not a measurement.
{"formula": "Al2Se3", "space_group": "Imm2", "property": "spin–orbit splittings at the band edges", "method": {"name": "r²SCAN with spin–orbit coupling", "program": "dft", "known_error": "In our tests on 11 semiconductors with no atom heavier than tellurium, r²SCAN's split-off energies were typically 5% under the measured ones (in Carrier and Wei, arXiv:cond-mat/0403409), while its gaps are usually too narrow, and its spin splittings have had only one test against measurement (Sakano et al., arXiv:1205.3005)."}, "notes": ["The bands, and so the gap, were made self-consistent with spin–orbit coupling, with no atom moved.", "Coordinates of k are in the reciprocal axes of the conventional cell.", "The remaining notes are on the crystal's structure and ground state.", "The gap in r²SCAN+rVV10 is typically 20 to 30% too narrow, by our tests."], "caution": "The crystal's structure or ground state is in some doubt; see the notes after the results.", "values": {"r²SCAN_gap_without_the_coupling_eV": 1.95, "r²SCAN_gap_with_the_coupling_eV": 1.95, "valence_top_at": "zone-boundary point k = (0, 1, 0)", "conduction_bottom_at": "zone-boundary point k = (0, 1, 0)", "valence_spin_splitting_meV": 0, "valence_spin_splitting_coefficient_α_eV_Å": "under 0.05", "conduction_spin_splitting_meV": 0, "conduction_spin_splitting_coefficient_α_eV_Å": "under 0.05"}, "measured": ["Measured on Al2Se3 (α): band gap 3.1 eV.", "Measured on Al2Se3 (defect wurtzite, P63mc): band gap 3.1 eV (300 K)."], "structure": {"cell": {"a": 3.834, "b": 11.582, "c": 5.579}, "sites": [["Al", "4d", 0, 0.1594, 0], ["Se", "2a", 0, 0, 0.25], ["Se", "4d", 0, 0.337, 0.2312]], "relaxed_in": "r²SCAN+rVV10", "starting_structure": "a guess, made by putting other elements into another crystal's structure, and relaxing or resizing it with learned potentials"}, "ground_state": {"method": "r²SCAN+rVV10", "program": "dft", "energy_above_hull_meV_per_atom": 9, "magnetic_order": "none"}, "notes_on_the_results": {"notes": ["Without the coupling, neither edge is a threefold level that lies clear of the other bands, so no split-off energy is given.", "Spins at the valence edge: the band's two branches lie within 1 meV of each other. Near the zone-boundary point k = (0, 1, 0) they have no splitting that is linear in k, or one with a coefficient under 0.05 eV Å. The fit gives about 0.015, which is too small to be resolved here.", "Spins at the conduction edge: the band's two branches lie within 1 meV of each other. Near the zone-boundary point k = (0, 1, 0) they have no splitting that is linear in k, or one with a coefficient under 0.05 eV Å. The fit gives about 0.022, which is too small to be resolved here.", "The remaining notes are on the crystal's structure and ground state.", "The crystal lies 9 meV per atom above another structure of this formula, one built by analogy with a form of GaCrSe₃, in space group Pnma."]}, "run_times": {"this_property": ["r²SCAN single point, 2 runs (5 atoms): 5 s (64 k-points) and 8 s (320 k-points) on 4 vCPUs (AMD EPYC).", "r²SCAN single point with band energies, 2 runs (5 atoms, 64 k-points): 7 s (bands at 19 k-points) and 11 s (bands at 96 k-points) on 4 vCPUs (AMD EPYC).", "r²SCAN+SOC single point with band energies (5 atoms, 64 k-points, with a search for the band edges over many further k-points): 13 s on 16 vCPUs (AMD EPYC).", "Together these used 5.5 vCPU-minutes."]}}